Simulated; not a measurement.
{"formula": "CsAuF6", "space_group": "R-3", "property": "effective masses", "method": {"name": "r²SCAN without spin–orbit coupling or phonons, as the bare bands' conductivity masses, averaged over each edge's carriers at 300 K", "program": "The DFT code and BoltzTraP2 26.3.1"}, "notes": ["A carrier's mass is the harmonic mean over directions.", "The distance to the next band is the least at one k-point, among the states within 0.1 eV of the edge.", "Spin–orbit coupling on its heavy atoms can change the masses markedly.", "Coordinates of k are in the reciprocal axes of the conventional cell.", "The remaining notes are on the crystal's structure and ground state.", "In our tests on compounds of Rh, Ir, Pd, Pt or Au with oxygen or a halogen, the gap in r²SCAN was typically 30 to 50% narrower than HSE06's, which may itself be too wide.", "With spin–orbit coupling a gap in r²SCAN is usually too narrow, so it needn't be nearer the real one than the gap without."], "caution": "Some of these results are doubtful; see the notes after them.", "values": {"electron_mass_mₑ": 9.9, "electron_masses_by_direction_mₑ": {"in the ab plane": 8.2, "along c": 17}, "electron_density_of_states_mass_mₑ": 18, "effective_density_of_conduction_states_at_300_K_per_cm3": 2e+21, "conduction_bottom_at": "zone-boundary point k = (0.5, 0.5, 0)", "distance_to_the_next_conduction_band_eV": 0.0, "hole_mass_mₑ": 8.5, "hole_masses_by_direction_mₑ": {"in the ab plane": 7.5, "along c": 12}, "hole_density_of_states_mass_mₑ": 19, "effective_density_of_valence_states_at_300_K_per_cm3": 2.1e+21, "valence_top_at": "zone-boundary point k = (0.5, 0.5, 0)", "distance_to_the_next_valence_band_eV": 0.0}, "structure": {"cell": {"a": 7.864, "c": 7.968}, "sites": [["Cs", "3a", 0, 0, 0], ["Au", "3b", 0, 0, 0.5], ["F", "18f", 0.0496, 0.2165, 0.6411]], "relaxed_in": "r²SCAN", "starting_structure": "a calculated one from the Materials Cloud three-dimensional crystals database, as copied in the data set Massive Atomic Diversity"}, "ground_state": {"method": "r²SCAN", "program": "dft", "energy_above_hull_meV_per_atom": 0, "magnetic_order": "none"}, "notes_on_the_results": {"on_the_method": {"known_error": "We have no test on bands as narrow as its electrons' and holes', whose masses depend strongly on the functional, and whose real carriers often hop as small polarons."}}, "run_times": {"this_property": ["r²SCAN single point with band energies, 2 runs (8 atoms, 81 k-points): 7 s (bands at 40 k-points) and 9 s (bands at 78 k-points) on 4 vCPUs (AMD EPYC).", "r²SCAN single point with band energies, 3 runs (8 atoms, 81 k-points): from 6 s to 10 s (both of those: bands at 320 k-points) on 16 vCPUs (AMD EPYC), summing to 25 s.", "BoltzTraP2, band interpolation and Boltzmann transport (8 atoms, 5 bands, 379 irreducible k-points): 10 s on 4 vCPUs (AMD EPYC).", "Together these used 8.4 vCPU-minutes."]}}